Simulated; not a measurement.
{"formula": "TlAlCl4", "space_group": "Pnma", "property": "infrared spectrum", "method": {"name": "r²SCAN+rVV10, from the harmonic vibrations at Γ and the Born charges, with the response to a field in r²SCAN", "program": "dft", "known_error": "In our tests of r²SCAN on 200 measured infrared and Raman lines of 41 crystals, half of the frequencies were within 1.6% and nine in ten within 7%, soft ones worst, but no intensity was compared with a measurement."}, "notes": ["By symmetry, the optical modes are 11Ag + 7B1g + 11B2g + 7B3g, seen in Raman spectra alone; 10B1u + 6B2u + 10B3u, seen in infrared spectra alone; and 7Au, seen in neither.", "Only a few kinds of bond are examined in naming a mode's motion, so it may also stretch others.", "The lines are at their harmonic, transverse frequencies, and a negative one is imaginary. Stability away from Γ wasn't calculated. Intensities are areas, averaged over directions and for a mole of the formula as it's written. A relative one has the largest as 100, and is null where symmetry forbids the line. Brackets give the direction of the field that is absorbed. Only the main shares of the kinetic energy are given.", "The values leave out spin–orbit coupling.", "The remaining notes are on the crystal's structure and ground state.", "Without spin–orbit coupling, the gap in r²SCAN+rVV10 of a halide of Tl or Pb is typically about 10% too narrow.", "With spin–orbit coupling a gap in r²SCAN+rVV10 is usually too narrow, so it needn't be nearer the real one than the gap without."], "values": {"infrared_active_lines": 26, "strongest_line_cm-1": null, "as_calculated_for_the_unstable_structure": {"strongest_line_cm-1": 478, "its_intensity_km_per_mol": 371, "total_intensity_km_per_mol": 1193, "highest_polar_longitudinal_frequency_cm-1": 530, "lines": [{"frequency_cm-1": -21, "symmetry": "B2u (∥ b)", "relative_intensity": 3, "raman_active": false, "kinetic_energy": "Cl 75%, Tl 22%"}, {"frequency_cm-1": -15, "symmetry": "B3g", "relative_intensity": null, "raman_active": true, "kinetic_energy": "Tl 76%, Cl 24%"}, {"frequency_cm-1": -13, "symmetry": "B1g", "relative_intensity": null, "raman_active": true, "kinetic_energy": "Tl 70%, Cl 28%"}, {"frequency_cm-1": -9, "symmetry": "Au", "relative_intensity": null, "raman_active": false, "kinetic_energy": "Tl 84%, Cl 16%"}, {"frequency_cm-1": 16, "symmetry": "B3u (∥ a)", "relative_intensity": 0, "raman_active": false, "kinetic_energy": "Tl 64%, Cl 36%"}, {"frequency_cm-1": 18, "symmetry": "Ag", "relative_intensity": null, "raman_active": true, "kinetic_energy": "Tl 87%"}, {"frequency_cm-1": 27, "symmetry": "B1u (∥ c)", "relative_intensity": 3, "raman_active": false, "kinetic_energy": "Cl 61%, Tl 33%"}, {"frequency_cm-1": 27, "symmetry": "B2g", "relative_intensity": null, "raman_active": true, "kinetic_energy": "Tl 90%"}, {"frequency_cm-1": 32, "symmetry": "Ag", "relative_intensity": null, "raman_active": true, "kinetic_energy": "Tl 91%"}, {"frequency_cm-1": 38, "symmetry": "Au", "relative_intensity": null, "raman_active": false, "kinetic_energy": "Cl 96%", "motion": "turns AlCl₄ groups"}, {"frequency_cm-1": 39, "symmetry": "B3u (∥ a)", "relative_intensity": 2, "raman_active": false, "kinetic_energy": "Tl 50%, Cl 46%"}, {"frequency_cm-1": 41, "symmetry": "B1g", "relative_intensity": null, "raman_active": true, "kinetic_energy": "Cl 85%", "motion": "turns AlCl₄ groups"}, {"frequency_cm-1": 44, "symmetry": "Ag", "relative_intensity": null, "raman_active": true, "kinetic_energy": "Cl 81%"}, {"frequency_cm-1": 48, "symmetry": "B1u (∥ c)", "relative_intensity": 0, "raman_active": false, "kinetic_energy": "Tl 92%"}, {"frequency_cm-1": 48, "symmetry": "B3g", "relative_intensity": null, "raman_active": true, "kinetic_energy": "Cl 79%, Tl 16%", "motion": "turns AlCl₄ groups"}, {"frequency_cm-1": 52, "symmetry": "B2g", "relative_intensity": null, "raman_active": true, "kinetic_energy": "Tl 79%, Cl 17%"}, {"frequency_cm-1": 56, "symmetry": "B2u (∥ b)", "relative_intensity": 7, "raman_active": false, "kinetic_energy": "Cl 76%, Tl 22%"}, {"frequency_cm-1": 57, "symmetry": "Au", "relative_intensity": null, "raman_active": false, "kinetic_energy": "Cl 93%", "motion": "shifts AlCl₄ groups"}, {"frequency_cm-1": 58, "symmetry": "B2g", "relative_intensity": null, "raman_active": true, "kinetic_energy": "Cl 81%", "motion": "turns AlCl₄ groups"}, {"frequency_cm-1": 58, "symmetry": "B1u (∥ c)", "relative_intensity": 4, "raman_active": false, "kinetic_energy": "Cl 72%, Tl 19%"}, {"frequency_cm-1": 59, "symmetry": "B3g", "relative_intensity": null, "raman_active": true, "kinetic_energy": "Cl 86%", "motion": "shifts AlCl₄ groups"}, {"frequency_cm-1": 61, "symmetry": "Au", "relative_intensity": null, "raman_active": false, "kinetic_energy": "Cl 84%, Tl 16%", "motion": "turns AlCl₄ groups"}, {"frequency_cm-1": 61, "symmetry": "B1g", "relative_intensity": null, "raman_active": true, "kinetic_energy": "Cl 78%", "motion": "shifts AlCl₄ groups"}, {"frequency_cm-1": 66, "symmetry": "B3u (∥ a)", "relative_intensity": 7, "raman_active": false, "kinetic_energy": "Cl 67%, Tl 23%", "motion": "shifts AlCl₄ groups"}, {"frequency_cm-1": 70, "symmetry": "B3u (∥ a)", "relative_intensity": 4, "raman_active": false, "kinetic_energy": "Cl 82%", "motion": "shifts AlCl₄ groups"}, {"frequency_cm-1": 71, "symmetry": "B3g", "relative_intensity": null, "raman_active": true, "kinetic_energy": "Cl 97%", "motion": "turns AlCl₄ groups"}, {"frequency_cm-1": 75, "symmetry": "Ag", "relative_intensity": null, "raman_active": true, "kinetic_energy": "Cl 83%, Al 17%", "motion": "shifts AlCl₄ groups"}, {"frequency_cm-1": 76, "symmetry": "B2g", "relative_intensity": null, "raman_active": true, "kinetic_energy": "Cl 76%", "motion": "shifts AlCl₄ groups"}, {"frequency_cm-1": 78, "symmetry": "B2u (∥ b)", "relative_intensity": 0, "raman_active": false, "kinetic_energy": "Cl 98%", "motion": "turns AlCl₄ groups"}, {"frequency_cm-1": 79, "symmetry": "B1g", "relative_intensity": null, "raman_active": true, "kinetic_energy": "Cl 94%", "motion": "turns AlCl₄ groups"}, {"frequency_cm-1": 88, "symmetry": "Ag", "relative_intensity": null, "raman_active": true, "kinetic_energy": "Cl 81%", "motion": "shifts AlCl₄ groups"}, {"frequency_cm-1": 89, "symmetry": "B2g", "relative_intensity": null, "raman_active": true, "kinetic_energy": "Cl 89%", "motion": "shifts AlCl₄ groups"}, {"frequency_cm-1": 100, "symmetry": "B1u (∥ c)", "relative_intensity": 0, "raman_active": false, "kinetic_energy": "Cl 87%", "motion": "shifts AlCl₄ groups"}, {"frequency_cm-1": 123, "symmetry": "B1u (∥ c)", "relative_intensity": 1, "raman_active": false, "kinetic_energy": "Cl 99%", "motion": "bends AlCl₄ groups"}, {"frequency_cm-1": 126, "symmetry": "B3g", "relative_intensity": null, "raman_active": true, "kinetic_energy": "Cl 100%", "motion": "bends AlCl₄ groups"}, {"frequency_cm-1": 126, "symmetry": "B2g", "relative_intensity": null, "raman_active": true, "kinetic_energy": "Cl 93%", "motion": "bends AlCl₄ groups"}, {"frequency_cm-1": 128, "symmetry": "Ag", "relative_intensity": null, "raman_active": true, "kinetic_energy": "Cl 98%", "motion": "bends AlCl₄ groups"}, {"frequency_cm-1": 130, "symmetry": "B2u (∥ b)", "relative_intensity": 0, "raman_active": false, "kinetic_energy": "Cl 100%", "motion": "bends AlCl₄ groups"}, {"frequency_cm-1": 132, "symmetry": "B3u (∥ a)", "relative_intensity": 0, "raman_active": false, "kinetic_energy": "Cl 99%", "motion": "bends AlCl₄ groups"}, {"frequency_cm-1": 132, "symmetry": "Au", "relative_intensity": null, "raman_active": false, "kinetic_energy": "Cl 99%", "motion": "bends AlCl₄ groups"}, {"frequency_cm-1": 136, "symmetry": "B1g", "relative_intensity": null, "raman_active": true, "kinetic_energy": "Cl 99%", "motion": "bends AlCl₄ groups"}, {"frequency_cm-1": 162, "symmetry": "Au", "relative_intensity": null, "raman_active": false, "kinetic_energy": "Cl 77%, Al 23%", "motion": "bends AlCl₄ groups"}, {"frequency_cm-1": 167, "symmetry": "B2u (∥ b)", "relative_intensity": 7, "raman_active": false, "kinetic_energy": "Cl 78%, Al 21%", "motion": "bends AlCl₄ groups"}, {"frequency_cm-1": 175, "symmetry": "B1u (∥ c)", "relative_intensity": 5, "raman_active": false, "kinetic_energy": "Cl 82%, Al 17%", "motion": "bends AlCl₄ groups"}, {"frequency_cm-1": 175, "symmetry": "B1g", "relative_intensity": null, "raman_active": true, "kinetic_energy": "Cl 80%, Al 20%", "motion": "bends AlCl₄ groups"}, {"frequency_cm-1": 176, "symmetry": "Ag", "relative_intensity": null, "raman_active": true, "kinetic_energy": "Cl 84%, Al 16%", "motion": "bends AlCl₄ groups"}, {"frequency_cm-1": 179, "symmetry": "B3g", "relative_intensity": null, "raman_active": true, "kinetic_energy": "Cl 81%, Al 19%", "motion": "bends AlCl₄ groups"}, {"frequency_cm-1": 179, "symmetry": "B3u (∥ a)", "relative_intensity": 0, "raman_active": false, "kinetic_energy": "Cl 80%, Al 20%", "motion": "bends AlCl₄ groups"}, {"frequency_cm-1": 182, "symmetry": "Ag", "relative_intensity": null, "raman_active": true, "kinetic_energy": "Cl 82%, Al 18%", "motion": "bends AlCl₄ groups"}, {"frequency_cm-1": 184, "symmetry": "B2g", "relative_intensity": null, "raman_active": true, "kinetic_energy": "Cl 82%, Al 17%", "motion": "bends AlCl₄ groups"}, {"frequency_cm-1": 185, "symmetry": "B3u (∥ a)", "relative_intensity": 11, "raman_active": false, "kinetic_energy": "Cl 81%, Al 18%", "motion": "bends AlCl₄ groups"}, {"frequency_cm-1": 190, "symmetry": "B1u (∥ c)", "relative_intensity": 0, "raman_active": false, "kinetic_energy": "Cl 87%", "motion": "bends AlCl₄ groups"}, {"frequency_cm-1": 196, "symmetry": "B2g", "relative_intensity": null, "raman_active": true, "kinetic_energy": "Cl 87%", "motion": "bends AlCl₄ groups"}, {"frequency_cm-1": 352, "symmetry": "B3u (∥ a)", "relative_intensity": 0, "raman_active": false, "kinetic_energy": "Cl 100%", "motion": "stretches Al–Cl symmetrically"}, {"frequency_cm-1": 353, "symmetry": "B2g", "relative_intensity": null, "raman_active": true, "kinetic_energy": "Cl 100%", "motion": "stretches Al–Cl symmetrically"}, {"frequency_cm-1": 358, "symmetry": "B1u (∥ c)", "relative_intensity": 0, "raman_active": false, "kinetic_energy": "Cl 100%", "motion": "stretches Al–Cl symmetrically"}, {"frequency_cm-1": 358, "symmetry": "Ag", "relative_intensity": null, "raman_active": true, "kinetic_energy": "Cl 100%", "motion": "stretches Al–Cl symmetrically"}, {"frequency_cm-1": 478, "symmetry": "B2u (∥ b)", "relative_intensity": 100, "raman_active": false, "kinetic_energy": "Al 65%, Cl 35%", "motion": "stretches Al–Cl antisymmetrically"}, {"frequency_cm-1": 479, "symmetry": "Au", "relative_intensity": null, "raman_active": false, "kinetic_energy": "Al 65%, Cl 35%", "motion": "stretches Al–Cl antisymmetrically"}, {"frequency_cm-1": 484, "symmetry": "B1g", "relative_intensity": null, "raman_active": true, "kinetic_energy": "Al 65%, Cl 35%", "motion": "stretches Al–Cl antisymmetrically"}, {"frequency_cm-1": 486, "symmetry": "Ag", "relative_intensity": null, "raman_active": true, "kinetic_energy": "Al 64%, Cl 36%", "motion": "stretches Al–Cl antisymmetrically"}, {"frequency_cm-1": 487, "symmetry": "B1u (∥ c)", "relative_intensity": 79, "raman_active": false, "kinetic_energy": "Al 66%, Cl 34%", "motion": "stretches Al–Cl antisymmetrically"}, {"frequency_cm-1": 489, "symmetry": "B3g", "relative_intensity": null, "raman_active": true, "kinetic_energy": "Al 65%, Cl 35%", "motion": "stretches Al–Cl antisymmetrically"}, {"frequency_cm-1": 496, "symmetry": "B3u (∥ a)", "relative_intensity": 5, "raman_active": false, "kinetic_energy": "Al 63%, Cl 37%", "motion": "stretches Al–Cl antisymmetrically"}, {"frequency_cm-1": 499, "symmetry": "Ag", "relative_intensity": null, "raman_active": true, "kinetic_energy": "Al 66%, Cl 34%", "motion": "stretches Al–Cl antisymmetrically"}, {"frequency_cm-1": 500, "symmetry": "B3u (∥ a)", "relative_intensity": 80, "raman_active": false, "kinetic_energy": "Al 65%, Cl 35%", "motion": "stretches Al–Cl antisymmetrically"}, {"frequency_cm-1": 507, "symmetry": "B2g", "relative_intensity": null, "raman_active": true, "kinetic_energy": "Al 67%, Cl 33%", "motion": "stretches Al–Cl antisymmetrically"}, {"frequency_cm-1": 510, "symmetry": "B2g", "relative_intensity": null, "raman_active": true, "kinetic_energy": "Al 66%, Cl 34%", "motion": "stretches Al–Cl antisymmetrically"}, {"frequency_cm-1": 521, "symmetry": "B1u (∥ c)", "relative_intensity": 2, "raman_active": false, "kinetic_energy": "Al 67%, Cl 33%", "motion": "stretches Al–Cl antisymmetrically"}]}}, "structure": {"cell": {"a": 10.573, "b": 6.932, "c": 9.211}, "sites": [["Tl", "4c", 0.1912, 0.25, 0.2069], ["Al", "4c", 0.0665, 0.25, 0.6878], ["Cl", "4c", 0.2368, 0.25, 0.5617], ["Cl", "4c", 0.3998, 0.25, 0.9435], ["Cl", "8d", 0.0689, 0.0009, 0.826]], "relaxed_in": "r²SCAN+rVV10", "starting_structure": "a calculated one from the Materials Project"}, "ground_state": {"method": "r²SCAN+rVV10", "program": "dft", "energy_above_hull_meV_per_atom": 0, "magnetic_order": "none"}, "notes_on_the_results": {"notes": ["No line or strength counts as a value, since the structure is unstable.", "The Born charges, as means over directions and each element's atoms, are 1.77 for Tl, 2.55 for Al and −1.08 for Cl. A line's dipole needn't follow from the mean Born charges, since their principal values run from −1.77 to −0.64 for Cl.", "An imaginary frequency means that in r²SCAN+rVV10 the crystal would distort along that vibration. Moving the atoms along the vibration at 21i cm⁻¹ would lower the space group to Pna2_1."]}, "run_times": {"this_property": ["r²SCAN+rVV10 finite-difference Γ-point phonons with their ground state (24 atoms, 16 k-points): 99 s on 16 vCPUs (AMD EPYC).", "r²SCAN DFPT permittivity and Born charges with their ground state (24 atoms, 16 k-points, further k-points of its own for the field's response): 32 s on 16 vCPUs (AMD EPYC).", "Together these used 35 vCPU-minutes."]}}